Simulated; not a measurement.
{"formula": "Pd4Ag3Au2", "space_group": "C2/m", "property": "orbital make-up of the electronic states", "method": {"name": "r²SCAN, with Löwdin's projections of the states", "program": "our DFT code", "known_error": "In our tests on 61 crystals, our DFT code and VASP agreed within 0.05 eV on a centre and 1 point on a share nine times in ten, but another choice of orbitals often changes a share by 10 to 60% of itself, and typically moves a centre by 0.1 eV, or by 0.3 for an early metal's d and 0.7 for a metal's p."}, "notes": ["Our DFT code projects the states on free atoms' orbitals, made orthogonal by Löwdin's method, and our own script averages over energy, so counts and shares are approximate.", "A shell's centre is the mean energy of the middle 80% of its filled states, over all its element's atoms, and its marks are the means around their 10% and 90% points. Its count includes its share of the bonds, so a formally empty shell has one too.", "Energies are from the Fermi level, and states are counted down to −12 eV. A shell may have gaps between its marks, so its centre is a mean and needn't be a level. Weight in a distant band can pull a mark far out, and the centre too.", "Densities of states are of both spins, and are converged to about 5%, except beside narrow peaks and in dips. Those at the Fermi level are averaged over about 0.1 eV, so beside a steep edge they take in its tail.", "The rest of the states lies in shells that aren't named, such as most elements' outer s, or in no orbital, as between the atoms. Most metals' empty p shells aren't projected on, so their neighbours' counts and shares take in part of that weight.", "These states are calculated without spin–orbit coupling, which would split Au 5d."], "structure": {"cell": {"a": 12.12, "b": 4.041, "c": 6.289, "beta": 108.77}, "sites": [["Pd", "4i", 0.2235, 0, 0.3365], ["Pd", "4i", 0.4428, 0, 0.6649], ["Ag", "2a", 0, 0, 0], ["Ag", "4i", 0.1109, 0, 0.6605], ["Au", "4i", 0.3346, 0, 0.9988]], "relaxed_in": "r²SCAN", "starting_structure": "a calculated one from the Alexandria database"}, "values": {"filled_shells": {"Pd 4d": {"electrons_per_atom": 9.5, "centre_eV": -2.0, "lower_mark_eV": -4.4, "upper_mark_eV": -0.6}, "Ag 4d": {"electrons_per_atom": 9.8, "centre_eV": -4.28, "lower_mark_eV": -5.6, "upper_mark_eV": -2.2}, "Au 5d": {"electrons_per_atom": 9.8, "centre_eV": -4.05, "lower_mark_eV": -5.7, "upper_mark_eV": -1.8}}, "states_at_the_fermi_level_per_eV_per_atom": 0.33, "mean_states_per_eV_per_atom_in_ranges_from_the_fermi_level": {"−1.5 to 0 eV": 1.38, "−0.3 to 0 eV": 0.56, "0 to 0.3 eV": 0.31, "0 to 1.5 eV": 0.27}, "shares_at_the_fermi_level_percent": {"Pd 4d": 53, "Au 5d": 6, "Ag 4d": 5, "the rest": 36}, "states_at_the_fermi_level_per_eV_per_atom_of_its_element": {"Pd 4d": 0.39, "Ag 4d": 0.054, "Au 5d": 0.084}}, "ground_state": {"method": "r²SCAN", "program": "our DFT code", "energy_above_hull_meV_per_atom": 12, "magnetic_order": "none"}, "notes_on_the_results": {"notes": ["Within 1.5 eV of the Fermi level the density of states, per eV and atom and averaged over about 0.1 eV, is highest (1.85) at −0.80 eV. Within 1.5 eV of the Fermi level it is lowest (0.24) at +1.15 eV.", "The remaining notes are on the crystal's structure and ground state.", "Another structure of this formula, one from Alexandria in space group C2/m too but with its atoms arranged differently, lies 11 meV per atom below the crystal."]}, "run_times": {"this_property": ["Our DFT code, r²SCAN single point with density of states (9 atoms, 486 k-points, 3,179-point k-mesh for the density of states): 1.9 min on 16 vCPUs (Intel Xeon)."]}}